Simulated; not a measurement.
{"formula": "InVO4", "space_group": "P2/c", "property": "point defect", "of": {"defect": "interstitial H"}, "method": {"name": "HSE06 supercell at one k-point, with the atoms held where r²SCAN left them after a search in PBEsol, and corrected for its size", "program": "VASP 6.6.1, with our DFT code for the band gap and the permittivities, and pydefect 0.10.1 for the correction", "known_error": "This sort of defect wasn't checked systematically, but donors' levels deeper than 0.1 eV were 0.3 eV from measured ones on average, and anion vacancies' 0.5 eV."}, "notes": ["Charges from +1 to −1 were calculated, in a supercell of 96 atoms whose images lie 11.0 Å apart. There, at one mean-value k-point, away from Γ, VASP relaxed eleven defect structures with PBEsol, and then, with r²SCAN, the best at each charge that the defect held. A relaxation stops, often at its first step in the second functional, once it is predicted to gain under 4 meV more in the first or 8 meV in the second, and that gain is counted. One that runs out of steps may have up to 50 meV left. The size correction (after Kumagai and Oba) uses a static permittivity of 19 to 47 by axis.", "Only its likeliest places were calculated, so a lower one may have been missed. Only the nearest neighbours are listed, so longer bonds may be left out.", "In such a compound of V, HSE06's gap may be too wide as well as too narrow, and the levels' depths err with it.", "The remaining notes are on the crystal's structure and ground state.", "A real form can lie above another if it is made at high pressure or temperature. DFT can also misrank two forms, as r²SCAN puts rutile above anatase, and hcp Co above bcc.", "The gap in r²SCAN is typically 20 to 30% too narrow, by our tests."], "values": {"host_band_gap_eV": 3.04, "stable_charges": [1, 0], "transition_levels": [{"charges": "+1/0", "above_valence_band_eV": 1.94, "below_conduction_band_eV": 1.1}]}, "structure": {"cell": {"a": 4.737, "b": 5.632, "c": 4.942, "beta": 92.15}, "sites": [["In", "2e", 0, 0.2005, 0.25], ["V", "2f", 0.5, 0.6809, 0.25], ["O", "4g", 0.2515, 0.1235, 0.611], ["O", "4g", 0.2897, 0.4032, 0.0441]], "relaxed_in": "r²SCAN", "starting_structure": "a calculated one from the Materials Project"}, "ground_state": {"method": "r²SCAN", "program": "our DFT code", "energy_above_hull_meV_per_atom": 57, "magnetic_order": "none"}, "notes_on_the_results": {"notes": ["VASP then ran HSE06 on three of the defect's structures and on the perfect cell, with the atoms held. Those are the states that were stable in r²SCAN or might become so, and the hybrid hasn't tested any other charge. The valence-band top is the perfect cell's highest level, moved by r²SCAN's step from its k-point to the true top, and the gap of 3.0 eV is HSE06's by our DFT code.", "As the Fermi level rises through the gap, the defect's charge goes from +1 to 0. (+1/0) lies 1.94 eV above the valence-band top and 1.10 eV below the conduction-band bottom. No negative state was found to be stable in the gap.", "Counting from the valence-band top, the study from r²SCAN's energies, in the same gap, has (+1/0) at 2.39 eV.", "At a charge of +1, it has 1 O at 1.00 Å. At a charge of 0, with one unpaired electron and 83% of the atoms' spin on one V, it has 1 O at 0.99 Å.", "The remaining notes are on the crystal's structure and ground state.", "The crystal lies 57 meV per atom above another structure of this formula, a measured one (COD 2106117) in space group Cmcm."]}, "run_times": {"this_property": ["Our DFT code, r²SCAN single point (12 atoms, 72 k-points): 10 s on 4 vCPUs (AMD EPYC).", "Our DFT code, HSE06 single point with band energies (12 atoms, 72 k-points, bands at 2 k-points): 41 s on 16 vCPUs (AMD EPYC).", "Our DFT code, r²SCAN single point with band energies (12 atoms, 160 k-points, bands at 4 k-points): 9 s on 4 vCPUs (AMD EPYC).", "Our DFT code, r²SCAN DFPT Γ-point phonons, permittivity and Born charges with their ground state (12 atoms, 108 k-points, further k-points of its own for the field's response): 29 s on 16 vCPUs (AMD EPYC).", "pydefect, finite-size charge corrections, 19 runs: 1 to 3 s each on 4 vCPUs, summing to 43 s.", "Its runs, timed or not, include those on the perfect crystal, and the semilocal search for the defect's structures."]}}